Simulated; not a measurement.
{"formula": "SrAl3In", "space_group": "I4/mmm", "property": "random alloy", "of": {"alloy": "Sr(Al1-xInx)4", "x": 0.25}, "method": {"name": "r²SCAN on a special quasirandom cell of 60 atoms, at 0 K and without the entropy of mixing", "program": "The DFT code, and icet 4.0 for the arrangement", "known_error": "We have no test on such alloys, and in our tests on eight alloys of two metals, the mixing energy missed the measured or fitted one by 17 meV per atom on average, and by 48 in Cu–Au."}, "notes": ["Neither end member was found to have moments, and the cell was calculated without spin.", "The distances are means over each shared site's 4 or 5 nearest atoms.", "In is spread evenly over 2 kinds of site, though real atoms may prefer one.", "The formation energy is relative to fcc Sr (ferromagnetic in r²SCAN, unlike the real metal; the moments lower that metal by about 8 meV per Sr atom), fcc Al and tetragonal In."], "values": {"mixing_energy_meV_per_atom": 16.4, "interaction_parameter_eV_per_shared_site": 0.109, "formation_energy_eV_per_atom": -0.281, "density_g_per_cm3": 3.96, "volume_Å3_per_atom": 23.79, "volume_above_vegards_law_percent": -0.3, "mean_nearest_neighbour_distances_Å": {"Al–Al": 2.69, "Al–In": 2.79, "In–In": 2.89}}, "structure": {"cell": {"a": 4.567, "c": 11.407}, "sites": [["Sr", "2a", 0, 0, 0], [{"Al": 0.75, "In": 0.25}, "4d", 0, 0.5, 0.25], [{"Al": 0.75, "In": 0.25}, "4e", 0, 0, 0.3839]], "relaxed_in": "r²SCAN", "starting_structure": "one between the relaxed SrAl4 and SrIn4, both begun in the structure of SrAl4, which is a calculated one from the Materials Project"}, "ground_state": {"method": "r²SCAN", "program": "dft", "energy_above_hull_meV_per_atom": 36}, "notes_on_the_results": {"notes": ["Among measured and predicted phases the hull is of SrAl4 (I4/mmm), SrIn2 (P6_3/mmc) and Al, and lies 20 meV per atom below the end members in this structure, from which the mixing energy is taken.", "The mixing energy takes the end members on their usual meshes, and would be 16.7 meV per atom with them on the cell's own k-points. In our tests on small cells of metals, the k-points left errors of up to 4 meV per atom in the mixing energy.", "The structure is the supercell's average, in SrAl4's symmetry, and the atoms lie up to 0.22 Å from its sites. A learned potential took the relaxation's first steps, and DFT finished it."]}, "run_times": {"this_property": ["The learned potential PET-MAD, first guess at the structure, which DFT may not use, 2 runs (5 atoms): 9 to 10 s each on 4 vCPUs.", "r²SCAN single point, 4 runs (5 atoms): from 4 s (864 k-points) to 11 s (75 k-points, spin-polarised) on 4 vCPUs, summing to 26 s.", "r²SCAN relaxation, 2 runs (5 atoms): 6 s (200 k-points, 6 steps) and 7 s (400 k-points, 4 steps) on 4 vCPUs.", "r²SCAN single point with band energies, 3 runs (5 atoms, 400 k-points): from 6 s (bands at 60 k-points) to 9 s (bands at 184 k-points) on 4 vCPUs, summing to 23 s.", "r²SCAN single point with band energies (5 atoms, 400 k-points, bands at 558 k-points): 6 s on 16 vCPUs (AMD EPYC).", "r²SCAN single point, 4 runs (5 atoms): from 3 s (75 k-points, spin-polarised) to 5 s (576 k-points) on 4 vCPUs (AMD EPYC), summing to 15 s.", "r²SCAN single point, 3 runs: from 6 s (5 atoms, 960 k-points) to 80 s (60 atoms, 80 k-points) on 16 vCPUs, summing to 1.8 min.", "r²SCAN relaxation (5 atoms, 243 k-points, 5 steps): 6 s on 4 vCPUs (AMD EPYC).", "r²SCAN relaxation (60 atoms, 36 k-points, 6 steps): 2.3 min on 16 vCPUs (Intel Xeon).", "r²SCAN single point with band energies (5 atoms, 288 k-points, bands at 153 k-points): 6 s on 4 vCPUs (AMD EPYC).", "The learned potential PET-MAD, relaxations of the shaken end members, with the choice of their supercell (60 atoms): 37 s on 4 vCPUs (AMD EPYC).", "icet and the learned potential PET-MAD, search for a special quasirandom structure, and its relaxation to start DFT from (60 atoms): 37 s on 4 vCPUs (AMD EPYC).", "Together these used 79 vCPU-minutes.", "Its runs, timed or not, include those on its pure end members."]}}